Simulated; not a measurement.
{"material": "amorphous Ge₃₈S₃₂Te₃₀", "family": "selector and phase-change alloys", "design": {"base": "Ge", "second": "S", "second_percent": 32, "third": "Te", "third_percent": 30, "fourth": null, "fourth_percent": 0}, "nominal_atomic_percent": {"Ge": 38.0, "S": 32.0, "Te": 30.0}, "method": "One cell of this glass, which learned potentials quenched from the melt and DFT then relaxed. One cell's values scatter about the glass's. The melts were cooled under a load, which was chosen to bring six trial glasses near their measured densities. So fast a quench leaves more disorder than a real glass has, and the composition may really crystallise or unmix. VASP then calculated the cells in r²SCAN+rVV10 at one k-point, without spin. A cell counts as relaxed if no force is over 0.15 eV/Å. A learned potential proposes how the ions follow a strain or a field, and directions in which it slides are pinned. That can leave one cell's modulus a fifth too high. The moduli are Voigt's averages, an upper bound. Neighbours are counted within 0.4 Å of the sum of their covalent radii but not across four-membered rings, and their means are over the atoms. The mean bond length averages each kind of bond's median. The formation energy is from the elements' crystals and molecules, whose runs had their own cutoff and k-meshes, with no correction. The electrons' responses are plain r²SCAN's. The spectrum is of independent electrons on a finer mesh, with the empty bands raised by HSE06's shift. Tauc's line is fitted where α is 100,000 to 400,000 per cm. The index is at 1550 nm, from that spectrum alone. The index leaves out the defects' absorption, below the Tauc gap or under 0.25 eV in r²SCAN. A nearly gapless cell's index can be a fifth from the others'.", "check_against_measurements": {"summary": "Against measurements on chalcogenide films and glasses, this method's mean error, and its root-mean-square error in a change, were: density 3% low and 4% (32 cases, and 1 with no value); Young's modulus 14% low and 20% (32 cases); index 7% high and 11% (18 cases); dielectric constant κ 4% high and 24% (8 cases, and 2 with no value); Tauc gap 22% low and 29% (27 cases). Over amorphous materials of all sorts, they were 1% high and 2% for 50 bond lengths, and 1% high and 13% for 53 coordination numbers. Between like materials the Tauc gap did no better than predicting no change. There were too few cases to judge dielectric constant κ. No formation energy or thermal conductivity was compared.", "properties": {"density": {"bar": "met", "least_change_taken_as_resolved": "10%"}, "Young's modulus": {"bar": "missed, with an error in a change of 20%, against a bar of 13% and 44% for predicting no change", "least_change_taken_as_resolved": "22%"}, "refractive index": {"bar": "missed, with an error in a change of 11%, against a bar of 3.5% and 22% for predicting no change", "least_change_taken_as_resolved": "13%"}, "mean bond length": {"bar": "missed, with an error in a change of 2.7% among films, against a bar of 2% and 22% for predicting no change", "least_change_taken_as_resolved": "4%"}, "mean coordination number": {"bar": "missed, with an error in a change of 13% (15% among films), against a bar of 10% and 69% for predicting no change", "least_change_taken_as_resolved": "17%"}}, "failed": {"Tauc gap, between like materials": "an error in a change of 29%, against a bar of 9% and 24% for predicting no change"}}, "atoms_in_the_cell": {"Ge": 38, "S": 32, "Te": 30}, "density_g_per_cm3": 4.455, "youngs_modulus_gpa": 27.111, "mean_coordination": 2.76, "mean_bond_length_angstrom": 2.454, "formation_energy_ev_per_atom": -0.105, "static_dielectric_constant": 15.618, "refractive_index": 3.37, "tauc_gap_ev": 0.778, "bulk_modulus_gpa": 18.649, "shear_modulus_gpa": 10.778, "electronic_dielectric_constant": 9.944, "hse06_gap_between_levels_at_gamma_ev": 0.841, "failures": [], "structure_from_the_learned_potential": {"cubic_cell_side_angstrom": 14.186, "positions_angstrom": {"Ge": [[3.363, 6.497, 6.853], [5.052, 11.199, 3.622], [8.822, 8.956, 7.806], [3.829, 0.262, 4.029], [6.968, 8.544, 2.187], [12.079, 12.145, 4.911], [1.38, 7.041, 4.136], [7.079, 2.748, 11.563], [2.284, 7.624, 12.085], [5.332, 0.825, 13.535], [5.2, 13.924, 11.298], [2.825, 13.393, 9.017], [2.051, 4.609, 10.179], [13.306, 3.04, 1.822], [8.269, 5.737, 3.676], [13.79, 13.214, 7.42], [7.972, 9.697, 12.28], [13.7, 14.081, 13.105], [9.819, 13.588, 10.917], [5.253, 3.425, 9.792], [9.308, 1.289, 8.008], [10.929, 13.961, 1.115], [14.134, 5.175, 7.144], [12.641, 4.531, 9.008], [0.18, 10.399, 10.207], [12.844, 11.665, 13.061], [2.714, 2.546, 1.591], [5.869, 8.403, 11.523], [2.179, 9.993, 11.623], [0.808, 9.235, 1.165], [5.664, 3.331, 3.333], [9.458, 7.65, 0.992], [7.73, 3.425, 6.096], [10.622, 2.715, 13.498], [6.802, 11.315, 6.072], [1.758, 1.119, 12.294], [5.725, 0.729, 7.089], [12.699, 8.893, 12.599]], "S": [[2.142, 1.69, 3.569], [8.936, 9.591, 2.0], [8.964, 5.24, 5.706], [7.878, 3.174, 8.293], [9.604, 1.565, 0.944], [6.728, 7.324, 4.027], [2.333, 6.817, 9.993], [6.842, 12.42, 4.114], [5.216, 9.852, 1.826], [7.732, 0.575, 11.194], [2.111, 8.801, 2.94], [13.159, 8.523, 10.382], [1.022, 3.405, 0.488], [12.093, 4.136, 0.137], [5.709, 1.108, 3.114], [4.692, 1.06, 9.37], [4.165, 4.192, 1.892], [5.553, 3.891, 5.493], [7.311, 7.078, 0.525], [7.624, 3.947, 2.498], [3.753, 13.935, 6.174], [3.196, 5.889, 4.608], [13.097, 0.445, 1.088], [3.176, 0.764, 0.197], [4.913, 10.129, 5.589], [13.02, 12.065, 10.789], [6.203, 2.827, 13.671], [3.558, 3.671, 11.476], [2.812, 13.314, 11.485], [8.72, 10.163, 5.913], [10.158, 6.262, 2.61], [3.365, 12.508, 2.966]], "Te": [[6.641, 6.363, 10.058], [11.929, 2.423, 7.673], [11.069, 7.779, 7.186], [8.87, 1.281, 5.334], [1.058, 11.038, 7.856], [4.453, 7.194, 13.373], [0.667, 0.801, 8.957], [6.558, 7.617, 7.665], [12.609, 10.175, 1.759], [0.751, 7.642, 6.696], [10.145, 12.759, 3.256], [0.301, 7.095, 13.785], [9.127, 4.28, 12.046], [2.087, 11.093, 13.969], [2.301, 3.977, 7.602], [10.481, 7.449, 12.799], [9.246, 10.313, 10.016], [11.28, 12.48, 7.392], [6.72, 13.164, 0.487], [12.523, 9.601, 4.457], [10.185, 12.22, 13.408], [4.286, 10.059, 10.087], [5.844, 11.564, 12.546], [11.801, 1.257, 11.64], [14.15, 13.685, 4.902], [13.915, 4.205, 11.246], [10.586, 6.078, 9.351], [12.738, 4.118, 5.27], [6.858, 12.711, 8.195], [13.474, 6.037, 3.109]]}}, "structure_relaxed_by_dft": {"cubic_cell_side_angstrom": 14.158, "positions_angstrom": {"Ge": [[3.235, 6.572, 6.917], [4.959, 11.191, 3.594], [8.71, 8.963, 7.809], [3.741, 0.292, 3.871], [6.874, 8.494, 2.195], [11.971, 12.162, 4.861], [1.309, 6.96, 4.134], [7.303, 2.608, 11.477], [2.259, 7.602, 12.079], [5.545, 0.717, 13.384], [5.325, 13.671, 11.14], [2.882, 13.628, 9.024], [2.024, 4.428, 10.238], [13.512, 3.168, 1.892], [8.245, 5.776, 3.794], [13.731, 13.255, 7.368], [7.859, 9.713, 12.429], [13.987, 13.85, 13.346], [10.107, 13.49, 10.969], [5.6, 3.398, 9.588], [9.041, 0.754, 7.795], [10.955, 13.786, 1.14], [14.08, 5.054, 7.132], [12.55, 4.546, 9.003], [0.222, 10.412, 10.053], [12.857, 11.54, 12.909], [2.832, 2.684, 1.493], [5.836, 8.415, 11.613], [2.164, 9.97, 11.526], [0.792, 9.242, 1.177], [5.687, 3.373, 3.325], [9.43, 7.666, 1.043], [7.654, 3.371, 6.083], [10.807, 2.628, 13.547], [6.742, 11.373, 6.033], [1.958, 1.473, 12.34], [5.498, 0.858, 6.801], [12.636, 8.907, 12.461]], "S": [[2.111, 1.762, 3.395], [8.791, 9.639, 1.957], [8.859, 5.249, 5.855], [7.689, 2.918, 8.271], [9.689, 1.464, 0.942], [6.639, 7.323, 4.074], [2.461, 6.622, 10.062], [6.742, 12.425, 4.055], [5.104, 9.787, 1.835], [8.073, 0.483, 11.05], [2.038, 8.769, 2.979], [13.14, 8.526, 10.284], [1.159, 3.606, 0.413], [12.065, 4.194, 0.314], [5.676, 1.147, 3.076], [4.401, 1.433, 8.828], [4.287, 4.317, 1.861], [5.498, 3.935, 5.478], [7.299, 6.977, 0.586], [7.719, 3.948, 2.601], [3.539, 13.954, 5.996], [3.164, 5.908, 4.67], [13.138, 0.119, 1.295], [3.356, 0.931, 0.114], [4.84, 10.186, 5.614], [13.003, 12.032, 10.673], [6.464, 2.718, 13.596], [3.424, 3.332, 11.563], [2.894, 13.585, 11.409], [8.65, 10.204, 5.916], [10.141, 6.444, 2.814], [3.313, 12.499, 2.805]], "Te": [[6.812, 6.451, 10.147], [11.618, 2.441, 7.769], [10.964, 7.797, 7.131], [8.865, 1.329, 5.111], [1.031, 11.061, 7.676], [4.375, 7.154, 13.423], [0.576, 0.897, 8.904], [6.439, 7.595, 7.704], [12.478, 9.971, 1.785], [0.568, 7.578, 6.662], [9.999, 12.718, 3.299], [0.207, 7.159, 13.739], [9.367, 4.167, 11.995], [2.077, 11.095, 13.912], [2.314, 3.94, 7.624], [10.464, 7.427, 12.772], [9.032, 10.322, 10.027], [11.187, 12.468, 7.361], [6.865, 13.147, 0.658], [12.463, 9.593, 4.492], [10.21, 12.033, 13.411], [4.313, 10.035, 10.081], [5.778, 11.511, 12.839], [12.082, 1.121, 11.814], [13.996, 13.747, 4.823], [13.817, 4.215, 11.25], [10.567, 6.184, 9.394], [12.468, 3.986, 5.405], [6.79, 12.872, 8.1], [13.422, 5.879, 3.081]]}}, "run_times": ["melt and quench on a learned NEP in LAMMPS, and an anneal on PET-MAD-S 1.6, 6 runs (100 atoms): 771 to 1,699 s each on 4 vCPUs (AMD EPYC, Intel Xeon).", "r²SCAN+rVV10 relaxation in VASP, 6 runs (100 atoms): 484 to 1,512 s each on 16 vCPUs (AMD EPYC, Intel Xeon).", "r²SCAN response to a field in VASP, with no result: 10,956 s on 16 vCPUs (AMD EPYC).", "r²SCAN+rVV10 elastic constants in VASP, 6 runs (100 atoms): 891 to 1,685 s each on 16 vCPUs (AMD EPYC, Intel Xeon).", "HSE06 levels in VASP, 4 runs (100 atoms): 195 to 275 s each on 16 vCPUs (AMD EPYC, Intel Xeon).", "r²SCAN optical spectrum in VASP, 4 runs (100 atoms): 588 to 761 s each on 16 vCPUs (AMD EPYC, Intel Xeon).", "r²SCAN response to a field in VASP, 3 runs (100 atoms): 1,357 to 2,914 s each on 16 vCPUs (AMD EPYC, Intel Xeon).", "r²SCAN+rVV10 force constants in VASP, 3 runs (100 atoms): 563 to 778 s each on 16 vCPUs (AMD EPYC)."]}